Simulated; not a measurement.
{"formula": "Tl3Nd2AcTe6", "space_group": "C2/m", "property": "relaxed structure and formation energy", "method": {"name": "r²SCAN+rVV10", "program": "our DFT code", "known_error": "On compounds with a large volume per atom in our tests, it missed measured formation enthalpies by 0.06 eV per atom and volumes by 1.7% on average."}, "notes": ["A learned potential took the relaxation's first steps, and DFT finished it. No distortion of lower symmetry was looked for, except any that an order of spins or orbitals brings, so the crystal may be unstable against one.", "The values with spin–orbit coupling rest on a further run, with no atom moved. All the others leave it out. In our tests on six compounds, our DFT code and VASP differed by 0.01 eV per atom on average in the coupling's effect on the formation energy.", "The hull is built from a list of measured and predicted phases of these elements, in the same method. Most of those were relaxed by a learned potential and then loosely by DFT, which in a few left the potential's cell as it was.", "A label such as Tl1 counts that element's sites, in the structure's order.", "Our list of phases has no other structure of this formula, so none was compared.", "Nd is calculated as trivalent, with its 4f electrons held in the core, so their moment and levels are left out. Its PAW file is pslibrary's, regenerated with an added f projector that was set by agreement with VASP.", "Holding 4f in the core leaves false steps in formation energy from one lanthanide to the next. The energy above the hull mostly cancels these steps. A frozen 4f shell overstates the lanthanides' contraction. In our r²SCAN tests against measured cells, insulators' volumes were typically 2% too large with Pr or Nd and 1 to 2% too small with Dy to Tm, against 0.5% too large with Y, La or Lu.", "Actinium has no stable isotope, so this crystal is radioactive.", "Without spin–orbit coupling, a narrow gap in r²SCAN+rVV10 of a compound of Sb, Te, Hg or Tl can be too wide as well as too narrow.", "With spin–orbit coupling a gap in r²SCAN+rVV10 is usually too narrow, so it needn't be nearer the real one than the gap without.", "Its values with spin–orbit coupling are our DFT code's without it, plus the changes that VASP finds in r²SCAN, since our DFT code can't add it with our PAW files that hold 4f electrons in the core."], "structure": {"cell": {"a": 7.998, "b": 13.842, "c": 8.483, "beta": 108.3}, "sites": [["Tl", "2a", 0, 0, 0], ["Tl", "4g", 0, 0.3366, 0], ["Nd", "4h", 0, 0.1671, 0.5], ["Ac", "2d", 0, 0.5, 0.5], ["Te", "4i", 0.2294, 0, 0.724], ["Te", "8j", 0.2485, 0.3275, 0.7275]], "relaxed_in": "r²SCAN+rVV10", "before_relaxation": {"source": "a calculated one from the Alexandria database", "space_group": "C2/m", "cell": {"a": 8.065, "b": 13.959, "c": 8.599, "beta": 108.22}, "sites": [["Tl", "2a", 0, 0, 0], ["Tl", "4g", 0, 0.3356, 0], ["Nd", "4h", 0, 0.167, 0.5], ["Ac", "2d", 0, 0.5, 0.5], ["Te", "4i", 0.2292, 0, 0.7212], ["Te", "8j", 0.247, 0.3278, 0.7238]]}}, "values": {"formation_energy_eV_per_atom": -1.275, "energy_above_hull_meV_per_atom": 12, "band_gap_eV": 0.97, "gap_is_direct": false, "least_direct_gap_eV": 1.76, "density_g_per_cm3": 7.06, "volume_Å3_per_atom": 37.15, "magnetic_order_without_4f_moments": "none", "formation_energy_with_spin_orbit_eV_per_atom": -1.234, "band_gap_with_spin_orbit_eV": 0.86, "least_direct_gap_with_spin_orbit_eV": 1.57, "dimensions_of_bonding": 3, "is_polar": false, "nearest_neighbours_Å": {"Nd–Te": 3.18, "Ac–Te": 3.3, "Tl–Te": 3.4}, "neighbours": {"Tl1": "6 Te (2 at 3.40 and 4 at 3.49 Å) [TlTe₆ octahedron, angles 82 to 98°]", "Tl2": "6 Te (2 at 3.41, 2 at 3.48 and 2 at 3.49 Å) [TlTe₆ octahedron, angles 82 to 99°]", "Nd": "6 Te (2 at 3.18, 2 at 3.19 and 2 at 3.20 Å) [NdTe₆ octahedron]", "Ac": "6 Te (2 at 3.30 and 4 at 3.31 Å) [AcTe₆ octahedron]", "Te1": "2 Nd at 3.18 Å, 1 Ac at 3.30 Å and 3 Tl (1 at 3.40 and 2 at 3.48 Å)", "Te2": "2 Nd at 3.19 and 3.20 Å, 1 Ac at 3.31 Å and 3 Tl (1 at 3.41 and 2 at 3.49 Å)"}, "lowest_mixture_of_other_formulas": [{"formula": "TlNdTe2", "space_group": "R-3m", "share_of_atoms": 0.633, "formation_energy_eV_per_atom": -1.254, "structure_is_from": "the Materials Project"}, {"formula": "TlAc5Te8", "space_group": "I-4", "share_of_atoms": 0.233, "formation_energy_eV_per_atom": -1.781, "structure_is_by_analogy": true}, {"formula": "Tl9NdTe6", "space_group": "I4/m", "share_of_atoms": 0.133, "formation_energy_eV_per_atom": -0.578, "structure_is_by_analogy": true}], "energy_above_that_mixture_meV_per_atom": 12}, "notes_on_the_results": {"notes": ["Through its 6 Te, each Tl shares edges with 6 Tl, 4 Nd and 2 Ac, and corners with 4 Nd and 2 Ac. Through its 6 Te, Nd shares edges with 6 Tl, 3 Nd and 3 Ac, and corners with 6 Tl. Through its 6 Te, Ac shares edges with 6 Tl and 6 Nd, and corners with 6 Tl.", "The formation energy is relative to hcp Tl, double hcp Nd, fcc Ac and trigonal Te.", "No moments survive from a start with parallel spins.", "The band gap is indirect, from the zone-boundary point k = (0, 0, 0.5) to the zone-boundary point k = (0.5, 0.5, −0.5). The least direct gap lies at the zone-boundary point k = (0, 0, 0.5). Here k is in the reciprocal axes of the conventional cell.", "In VASP's r²SCAN, the gap with spin–orbit coupling is 0.90 eV, against 1.01 eV without it. Its band edges weren't searched for again with spin–orbit coupling, so its gap with that may be too wide."]}, "run_times": {"relaxation_and_ground_state": ["The learned potential PET-OMat, first guess at the structure, which DFT may not use (12 atoms): 6 s on 4 vCPUs (Intel Xeon).", "Our DFT code, r²SCAN+rVV10 single point (12 atoms, 3×3×3 k-mesh, spin-polarised): 2.3 min on 4 vCPUs (Intel Xeon).", "Our DFT code, r²SCAN+rVV10 relaxation, 2 runs (12 atoms): 47 s (3×3×3 k-mesh, 6 steps) and 57 s (100 k-points, 2 steps) on 16 vCPUs.", "Our DFT code, r²SCAN+rVV10 single point with band energies, 3 runs (12 atoms, 3×3×3 k-mesh): from 17 s (bands at 66 k-points) to 53 s (bands at 79 k-points) on 16 vCPUs, summing to 93 s."]}}